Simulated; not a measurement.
{"material": "amorphous Sc₀.₈Ti₀.₂O₁.₆ on GaN", "family": "amorphous insulators on GaN and silicon carbide", "design": {"channel": "GaN", "host": "Sc", "guest": "Ti", "share": 0.2, "nitrogen": 0}, "what": "one periodic stack of amorphous Sc₀.₈Ti₀.₂O₁.₆ and GaN(0001), with two interfaces", "formula": "Ga120Sc36Ti9H18N120O81", "method": "Quenched from the melt with the learned potential PET-MAD, and partly relaxed in r²SCAN with the channel's inner planes held. The barriers use this stack's line-up, HSE06 edges for the channel, and dielectric-dependent PBE0 edges for the vibrating glass. The channel is two mirrored halves, whose backs are capped with hydrogen and face each other across a gap.", "check_against_measurements": {"summary": "Barriers for holes were compared with 18 photoemission values from three groups, mostly of simple oxides on GaN. A change of insulator within one group's values was 0.63 eV off, against 1.03 eV for predicting no change, but among the metal oxides alone it was hardly better than predicting no change. Barriers for electrons failed the same check (1.6 eV off, no better than no change), and oxynitrides, the interface's own dipole and the other properties are unchecked.", "properties": {"barrier for holes": {"bar": "missed, with an error in a change of 0.63 eV, where 0.5 was allowed and predicting no change gives 1.03", "least_change_taken_as_resolved": "0.65 eV"}}, "failed": {"barrier for electrons": "an error in a change of 1.63 eV, against a bar of 0.50 and 1.60 for predicting no change"}}, "known_limit": "Against 12 measured cases on GaN and SiC, ten of this method's conduction edges were within about 0.8 eV, as often high as low. MgO's was about 3 eV too low, and that of an oxide of Al and Ti 1.5 eV too high. So a change in the barrier for electrons between insulators was no better than predicting none.", "caveats": ["By our own rule, a cell is partly crystallised if its cations' strongest Bragg peak is over half a perfect crystal's. Glassy ones have 0.15 to 0.4 of it, and some lie between.", "The hybrid's gaps of these glasses can miss those of real films by about 2 eV either way. Silica's is 9.9 eV against a measured 8.9 (Afanas'ev and Stesmans, 2000), and MgO's barriers on GaN are 2.3 eV for holes and 0.1 for electrons, against a measured 1.2 and 2.8 (Supardan and colleagues, 2019)."], "quench_ps": 13.8, "partly_crystallised": false, "strongest_bragg_peak_of_the_cations": 0.271, "barriers_ev": {"electrons": 1.671, "holes": 0.71}, "r2scan_gap_at_one_k_point_ev": 2.278, "largest_force_left_ev_angstrom": 0.092, "structure_from_learned_potential": {"lattice_angstrom": [[9.567, 5.524, 0.0], [-9.567, 5.524, 0.0], [0.0, 0.0, 46.672]], "sites_fractional": [["Ga", 0.0033, 0.4987, 0.6026], ["Ga", 0.1694, 0.8305, 0.6028], ["Ga", 0.001, 1.0, 0.599], ["Ga", 0.166, 0.3332, 0.5997], ["Ga", 0.3335, 0.6665, 0.6029], ["Ga", 0.3342, 0.1641, 0.6002], ["Ga", 0.4988, 0.4981, 0.5997], ["Ga", 0.6675, 0.8341, 0.6016], ["Ga", 0.5009, 0.9986, 0.6018], ["Ga", 0.6673, 0.3302, 0.5984], ["Ga", 0.8353, 0.6678, 0.6005], ["Ga", 0.836, 0.1684, 0.6008], ["N", 0.1683, 0.665, 0.5878], ["N", 0.3342, 0.9965, 0.5874], ["N", 0.1673, 0.1661, 0.5867], ["N", 0.3342, 0.5013, 0.5875], ["N", 0.5008, 0.8316, 0.5883], ["N", 0.4999, 0.332, 0.5866], ["N", 0.6678, 0.6674, 0.5876], ["N", 0.8329, 0.9997, 0.5873], ["N", 0.6667, 0.1633, 0.5869], ["N", 0.8367, 0.5016, 0.588], ["N", 0.0028, 0.8319, 0.5879], ["N", 0.0002, 0.3337, 0.5866], ["Ga", 0.167, 0.6664, 0.5461], ["Ga", 0.3334, 0.999, 0.5457], ["Ga", 0.167, 0.1669, 0.545], ["Ga", 0.3333, 0.5008, 0.5455], ["Ga", 0.4997, 0.8329, 0.546], ["Ga", 0.4995, 0.3329, 0.5449], ["Ga", 0.667, 0.6671, 0.5454], ["Ga", 0.8328, 0.0001, 0.5454], ["Ga", 0.6664, 0.1654, 0.5452], ["Ga", 0.8348, 0.5007, 0.5456], ["Ga", 0.0012, 0.8329, 0.5456], ["Ga", 0.9999, 0.3337, 0.5453], ["N", 0.0, 0.5, 0.5318], ["N", 0.1667, 0.8333, 0.5318], ["N", 0.0, 0.0, 0.5318], ["N", 0.1667, 0.3333, 0.5318], ["N", 0.3333, 0.6667, 0.5318], ["N", 0.3333, 0.1667, 0.5318], ["N", 0.5, 0.5, 0.5318], ["N", 0.6667, 0.8333, 0.5318], ["N", 0.5, 0.0, 0.5318], ["N", 0.6667, 0.3333, 0.5318], ["N", 0.8333, 0.6667, 0.5318], ["N", 0.8333, 0.1667, 0.5318], ["Ga", 0.0, 0.5, 0.4899], ["Ga", 0.1667, 0.8333, 0.4899], ["Ga", 0.0, 0.0, 0.4899], ["Ga", 0.1667, 0.3333, 0.4899], ["Ga", 0.3333, 0.6667, 0.4899], ["Ga", 0.3333, 0.1667, 0.4899], ["Ga", 0.5, 0.5, 0.4899], ["Ga", 0.6667, 0.8333, 0.4899], ["Ga", 0.5, 0.0, 0.4899], ["Ga", 0.6667, 0.3333, 0.4899], ["Ga", 0.8333, 0.6667, 0.4899], ["Ga", 0.8333, 0.1667, 0.4899], ["N", 0.1667, 0.6667, 0.4762], ["N", 0.3333, 1.0, 0.4762], ["N", 0.1667, 0.1667, 0.4762], ["N", 0.3333, 0.5, 0.4762], ["N", 0.5, 0.8333, 0.4762], ["N", 0.5, 0.3333, 0.4762], ["N", 0.6667, 0.6667, 0.4762], ["N", 0.8333, 1.0, 0.4762], ["N", 0.6667, 0.1667, 0.4762], ["N", 0.8333, 0.5, 0.4762], ["N", 0.0, 0.8333, 0.4762], ["N", 1.0, 0.3333, 0.4762], ["Ga", 0.1667, 0.6667, 0.4342], ["Ga", 0.3333, 1.0, 0.4342], ["Ga", 0.1667, 0.1667, 0.4342], ["Ga", 0.3333, 0.5, 0.4342], ["Ga", 0.5, 0.8333, 0.4342], ["Ga", 0.5, 0.3333, 0.4342], ["Ga", 0.6667, 0.6667, 0.4342], ["Ga", 0.8333, 1.0, 0.4342], ["Ga", 0.6667, 0.1667, 0.4342], ["Ga", 0.8333, 0.5, 0.4342], ["Ga", 0.0, 0.8333, 0.4342], ["Ga", 1.0, 0.3333, 0.4342], ["N", 0.0, 0.5, 0.4205], ["N", 0.1667, 0.8333, 0.4205], ["N", 0.0, 0.0, 0.4205], ["N", 0.1667, 0.3333, 0.4205], ["N", 0.3333, 0.6667, 0.4205], ["N", 0.3333, 0.1667, 0.4205], ["N", 0.5, 0.5, 0.4205], ["N", 0.6667, 0.8333, 0.4205], ["N", 0.5, 0.0, 0.4205], ["N", 0.6667, 0.3333, 0.4205], ["N", 0.8333, 0.6667, 0.4205], ["N", 0.8333, 0.1667, 0.4205], ["Ga", 0.0, 0.5, 0.3786], ["Ga", 0.1667, 0.8333, 0.3786], ["Ga", 0.0, 0.0, 0.3786], ["Ga", 0.1667, 0.3333, 0.3786], ["Ga", 0.3333, 0.6667, 0.3786], ["Ga", 0.3333, 0.1667, 0.3786], ["Ga", 0.5, 0.5, 0.3786], ["Ga", 0.6667, 0.8333, 0.3786], ["Ga", 0.5, 0.0, 0.3786], ["Ga", 0.6667, 0.3333, 0.3786], ["Ga", 0.8333, 0.6667, 0.3786], ["Ga", 0.8333, 0.1667, 0.3786], ["N", 0.1667, 0.6667, 0.3649], ["N", 0.3333, 1.0, 0.3649], ["N", 0.1667, 0.1667, 0.3649], ["N", 0.3333, 0.5, 0.3649], ["N", 0.5, 0.8333, 0.3649], ["N", 0.5, 0.3333, 0.3649], ["N", 0.6667, 0.6667, 0.3649], ["N", 0.8333, 1.0, 0.3649], ["N", 0.6667, 0.1667, 0.3649], ["N", 0.8333, 0.5, 0.3649], ["N", 0.0, 0.8333, 0.3649], ["N", 1.0, 0.3333, 0.3649], ["H", 0.3333, 1.0, 0.343], ["H", 0.1667, 0.1667, 0.343], ["H", 0.3333, 0.5, 0.343], ["H", 0.5, 0.8333, 0.343], ["H", 0.6667, 0.6667, 0.343], ["H", 0.6667, 0.1667, 0.343], ["H", 0.8333, 0.5, 0.343], ["H", 0.0, 0.8333, 0.343], ["H", 1.0, 0.3333, 0.343], ["Ga", 1.0, 0.4997, 0.0002], ["Ga", 0.1669, 0.834, 0.0004], ["Ga", 0.9981, 0.9999, 0.9997], ["Ga", 0.1636, 0.3322, 0.9979], ["Ga", 0.3326, 0.667, 0.9995], ["Ga", 0.3318, 0.1667, 0.999], ["Ga", 0.4986, 0.4998, 0.9998], ["Ga", 0.6662, 0.8321, 0.0], ["Ga", 0.4979, 0.999, 0.0012], ["Ga", 0.6667, 0.3331, 0.0021], ["Ga", 0.8327, 0.6664, 0.0006], ["Ga", 0.8328, 0.1665, 0.0002], ["N", 0.1664, 0.6665, 0.0136], ["N", 0.3315, 0.0014, 0.0141], ["N", 0.1642, 0.1671, 0.0131], ["N", 0.3305, 0.4987, 0.0128], ["N", 0.4998, 0.8314, 0.0137], ["N", 0.4984, 0.3327, 0.0135], ["N", 0.6654, 0.6652, 0.014], ["N", 0.8316, 0.9997, 0.0135], ["N", 0.6656, 0.1649, 0.014], ["N", 0.8349, 0.5014, 0.0144], ["N", 0.9996, 0.8339, 0.0135], ["N", 0.9999, 0.3334, 0.0136], ["Ga", 0.1668, 0.6667, 0.0555], ["Ga", 0.3329, 0.0006, 0.0557], ["Ga", 0.1664, 0.1671, 0.055], ["Ga", 0.3326, 0.4995, 0.055], ["Ga", 0.5, 0.8327, 0.0556], ["Ga", 0.4993, 0.3331, 0.0555], ["Ga", 0.6665, 0.6663, 0.0556], ["Ga", 0.8333, 0.9999, 0.0555], ["Ga", 0.6668, 0.1662, 0.0559], ["Ga", 0.8342, 0.5007, 0.0559], ["Ga", 0.0001, 0.8337, 0.0555], ["Ga", 0.0007, 0.3335, 0.0554], ["N", 0.0, 0.5, 0.0694], ["N", 0.1667, 0.8333, 0.0694], ["N", 0.0, 0.0, 0.0694], ["N", 0.1667, 0.3333, 0.0694], ["N", 0.3333, 0.6667, 0.0694], ["N", 0.3333, 0.1667, 0.0694], ["N", 0.5, 0.5, 0.0694], ["N", 0.6667, 0.8333, 0.0694], ["N", 0.5, 0.0, 0.0694], ["N", 0.6667, 0.3333, 0.0694], ["N", 0.8333, 0.6667, 0.0694], ["N", 0.8333, 0.1667, 0.0694], ["Ga", 0.0, 0.5, 0.1113], ["Ga", 0.1667, 0.8333, 0.1113], ["Ga", 0.0, 0.0, 0.1113], ["Ga", 0.1667, 0.3333, 0.1113], ["Ga", 0.3333, 0.6667, 0.1113], ["Ga", 0.3333, 0.1667, 0.1113], ["Ga", 0.5, 0.5, 0.1113], ["Ga", 0.6667, 0.8333, 0.1113], ["Ga", 0.5, 0.0, 0.1113], ["Ga", 0.6667, 0.3333, 0.1113], ["Ga", 0.8333, 0.6667, 0.1113], ["Ga", 0.8333, 0.1667, 0.1113], ["N", 0.1667, 0.6667, 0.125], ["N", 0.3333, 1.0, 0.125], ["N", 0.1667, 0.1667, 0.125], ["N", 0.3333, 0.5, 0.125], ["N", 0.5, 0.8333, 0.125], ["N", 0.5, 0.3333, 0.125], ["N", 0.6667, 0.6667, 0.125], ["N", 0.8333, 1.0, 0.125], ["N", 0.6667, 0.1667, 0.125], ["N", 0.8333, 0.5, 0.125], ["N", 0.0, 0.8333, 0.125], ["N", 1.0, 0.3333, 0.125], ["Ga", 0.1667, 0.6667, 0.1669], ["Ga", 0.3333, 1.0, 0.1669], ["Ga", 0.1667, 0.1667, 0.1669], ["Ga", 0.3333, 0.5, 0.1669], ["Ga", 0.5, 0.8333, 0.1669], ["Ga", 0.5, 0.3333, 0.1669], ["Ga", 0.6667, 0.6667, 0.1669], ["Ga", 0.8333, 1.0, 0.1669], ["Ga", 0.6667, 0.1667, 0.1669], ["Ga", 0.8333, 0.5, 0.1669], ["Ga", 0.0, 0.8333, 0.1669], ["Ga", 1.0, 0.3333, 0.1669], ["N", 0.0, 0.5, 0.1807], ["N", 0.1667, 0.8333, 0.1807], ["N", 0.0, 0.0, 0.1807], ["N", 0.1667, 0.3333, 0.1807], ["N", 0.3333, 0.6667, 0.1807], ["N", 0.3333, 0.1667, 0.1807], ["N", 0.5, 0.5, 0.1807], ["N", 0.6667, 0.8333, 0.1807], ["N", 0.5, 0.0, 0.1807], ["N", 0.6667, 0.3333, 0.1807], ["N", 0.8333, 0.6667, 0.1807], ["N", 0.8333, 0.1667, 0.1807], ["Ga", 0.0, 0.5, 0.2226], ["Ga", 0.1667, 0.8333, 0.2226], ["Ga", 0.0, 0.0, 0.2226], ["Ga", 0.1667, 0.3333, 0.2226], ["Ga", 0.3333, 0.6667, 0.2226], ["Ga", 0.3333, 0.1667, 0.2226], ["Ga", 0.5, 0.5, 0.2226], ["Ga", 0.6667, 0.8333, 0.2226], ["Ga", 0.5, 0.0, 0.2226], ["Ga", 0.6667, 0.3333, 0.2226], ["Ga", 0.8333, 0.6667, 0.2226], ["Ga", 0.8333, 0.1667, 0.2226], ["N", 0.1667, 0.6667, 0.2363], ["N", 0.3333, 1.0, 0.2363], ["N", 0.1667, 0.1667, 0.2363], ["N", 0.3333, 0.5, 0.2363], ["N", 0.5, 0.8333, 0.2363], ["N", 0.5, 0.3333, 0.2363], ["N", 0.6667, 0.6667, 0.2363], ["N", 0.8333, 1.0, 0.2363], ["N", 0.6667, 0.1667, 0.2363], ["N", 0.8333, 0.5, 0.2363], ["N", 0.0, 0.8333, 0.2363], ["N", 1.0, 0.3333, 0.2363], ["H", 0.3333, 1.0, 0.2582], ["H", 0.1667, 0.1667, 0.2582], ["H", 0.3333, 0.5, 0.2582], ["H", 0.5, 0.8333, 0.2582], ["H", 0.6667, 0.6667, 0.2582], ["H", 0.6667, 0.1667, 0.2582], ["H", 0.8333, 0.5, 0.2582], ["H", 0.0, 0.8333, 0.2582], ["H", 1.0, 0.3333, 0.2582], ["Sc", 0.9271, 0.4483, 0.7217], ["O", 0.4975, 0.145, 0.6896], ["Sc", 0.912, 0.8438, 0.8762], ["O", 0.1013, 0.873, 0.8635], ["O", 0.1976, 0.919, 0.744], ["O", 0.5093, 0.0009, 0.6418], ["Sc", 0.8296, 0.5407, 0.8338], ["Sc", 0.6265, 0.9435, 0.7751], ["O", 0.0246, 0.496, 0.6417], ["O", 0.5098, 0.3812, 0.9098], ["O", 0.9758, 0.3324, 0.9132], ["O", 0.7783, 0.4018, 0.7499], ["O", 0.9909, 0.4048, 0.7959], ["O", 0.1588, 0.1614, 0.9151], ["O", 0.9154, 0.9448, 0.8407], ["Sc", 0.8328, 0.3348, 0.8793], ["O", 0.6032, 0.1214, 0.8033], ["O", 0.2446, 0.182, 0.7344], ["Sc", 0.6741, 0.1762, 0.6648], ["O", 0.2987, 0.9893, 0.8081], ["O", 0.168, 0.6788, 0.9128], ["Sc", 0.505, 0.8294, 0.6706], ["O", 0.5324, 0.4606, 0.7325], ["O", 0.9989, 0.4972, 0.9599], ["O", 0.3343, 0.5081, 0.9154], ["O", 0.499, 0.5002, 0.9599], ["O", 0.0224, 0.3585, 0.7418], ["Sc", 0.327, 0.9926, 0.6646], ["Ti", 0.02, 0.1279, 0.7785], ["Sc", 0.5906, 0.4899, 0.874], ["O", 0.296, 0.5084, 0.7419], ["Sc", 0.5984, 0.4025, 0.7667], ["O", 0.1745, 0.644, 0.7715], ["O", 0.6674, 0.3335, 0.6382], ["Ti", 0.8192, 0.3207, 0.9406], ["Sc", 0.4423, 0.2821, 0.7104], ["O", 0.3467, 0.6686, 0.6431], ["O", 0.0227, 0.1935, 0.6866], ["Sc", 0.1635, 0.5006, 0.9317], ["O", 0.3306, 0.6727, 0.959], ["O", 0.2741, 0.524, 0.807], ["O", 0.5048, 0.4922, 0.6399], ["Sc", 0.1118, 0.5889, 0.8204], ["Ti", 0.159, 0.471, 0.7721], ["O", 0.179, 0.0158, 0.6856], ["O", 0.8431, 0.1934, 0.6399], ["O", 0.7782, 0.6515, 0.8603], ["O", 0.5918, 0.8796, 0.8167], ["O", 0.6768, 0.6727, 0.9151], ["O", 0.8537, 0.3207, 0.6871], ["O", 0.9843, 0.8237, 0.9173], ["Sc", 0.2436, 0.8317, 0.8785], ["O", 0.182, 0.8168, 0.6419], ["O", 0.8152, 0.6706, 0.6425], ["O", 0.6913, 0.3483, 0.9627], ["O", 0.6827, 0.8403, 0.6426], ["Sc", 0.304, 0.0968, 0.7714], ["O", 0.6936, 0.2094, 0.9132], ["Sc", 0.0897, 0.8936, 0.8207], ["O", 0.8509, 0.9615, 0.9097], ["Sc", 0.5465, 0.2409, 0.8248], ["Sc", 0.1621, 0.6575, 0.6695], ["O", 0.9991, 0.6908, 0.8131], ["O", 0.4243, 0.2812, 0.7954], ["Ti", 0.6598, 0.4839, 0.654], ["O", 0.485, 0.6623, 0.6927], ["O", 0.4611, 0.4451, 0.8412], ["Sc", 0.09, 0.9873, 0.7225], ["O", 0.0853, 0.0132, 0.7868], ["Ti", 0.9997, 0.326, 0.6646], ["O", 0.7081, 0.3974, 0.8031], ["O", 0.4898, 0.1964, 0.7466], ["O", 0.1633, 0.3281, 0.6391], ["O", 0.7188, 0.1091, 0.7467], ["O", 0.3151, 0.9633, 0.9141], ["O", 0.9773, 0.0818, 0.7403], ["O", 0.8339, 0.4837, 0.9159], ["O", 0.3141, 0.141, 0.6388], ["O", 0.3136, 0.1682, 0.9599], ["O", 0.984, 0.9919, 0.9595], ["Sc", 0.7882, 0.9948, 0.7196], ["O", 0.6743, 0.8183, 0.9603], ["Sc", 0.781, 0.0115, 0.834], ["Ti", 0.3456, 0.8484, 0.9393], ["O", 0.4447, 0.8952, 0.753], ["Sc", 0.5375, 0.06, 0.7263], ["Sc", 0.5057, 0.6209, 0.7373], ["O", 0.1567, 0.3332, 0.9576], ["Sc", 0.3493, 0.5043, 0.6666], ["O", 0.4497, 0.005, 0.8615], ["Sc", 0.7973, 0.2793, 0.7807], ["Sc", 0.1724, 0.0065, 0.9352], ["Sc", 0.4271, 0.9174, 0.8234], ["Sc", 0.1665, 0.1624, 0.6614], ["O", 0.3393, 0.8348, 0.691], ["O", 0.8658, 0.8824, 0.695], ["O", 0.4783, 0.8384, 0.9129], ["O", 0.649, 0.0082, 0.6922], ["Sc", 0.663, 0.4904, 0.9379], ["O", 0.1676, 0.8295, 0.9603], ["O", 0.1601, 0.4711, 0.6852], ["Ti", 0.3886, 0.4419, 0.806], ["O", 0.2657, 0.7488, 0.8417], ["O", 0.3099, 0.328, 0.6874], ["O", 0.6389, 0.4388, 0.6883], ["Ti", 0.8397, 0.8453, 0.6579], ["Sc", 0.4989, 0.674, 0.9333], ["Sc", 0.5848, 0.0311, 0.8923], ["O", 0.6653, 0.8333, 0.7452], ["O", 0.7551, 0.1258, 0.8648], ["Sc", 0.3315, 0.3319, 0.9329], ["O", 0.9595, 0.4843, 0.8517], ["O", 0.9873, 0.9881, 0.6392], ["Sc", 0.9968, 0.6611, 0.9351], ["O", 0.8457, 0.1862, 0.9604], ["O", 0.4703, 0.9741, 0.9626], ["O", 0.5288, 0.5507, 0.7824], ["O", 0.8327, 0.6668, 0.9604], ["O", 0.0702, 0.6435, 0.7087], ["Sc", 0.9894, 0.1589, 0.9315], ["Ti", 0.8214, 0.8306, 0.937], ["Sc", 0.2387, 0.769, 0.7367], ["O", 0.6684, 0.3624, 0.8591], ["O", 0.8503, 0.0961, 0.7945], ["O", 0.1762, 0.294, 0.782], ["Sc", 0.1622, 0.3132, 0.7207]]}, "structure_after_r2scan": {"lattice_angstrom": [[9.567, 5.524, 0.0], [-9.567, 5.524, 0.0], [0.0, 0.0, 46.672]], "sites_fractional": [["Ga", 0.0054, 0.4982, 0.6029], ["Ga", 0.1718, 0.8303, 0.6028], ["Ga", 0.003, 0.9998, 0.5991], ["Ga", 0.1674, 0.3319, 0.6005], ["Ga", 0.3353, 0.6658, 0.6032], ["Ga", 0.3357, 0.1636, 0.6008], ["Ga", 0.5, 0.4974, 0.6001], ["Ga", 0.6689, 0.8333, 0.6014], ["Ga", 0.5032, 0.9984, 0.602], ["Ga", 0.6687, 0.329, 0.5984], ["Ga", 0.8369, 0.6666, 0.6002], ["Ga", 0.8382, 0.1681, 0.6011], ["N", 0.1702, 0.6645, 0.5879], ["N", 0.3365, 0.9968, 0.5875], ["N", 0.1693, 0.1659, 0.5869], ["N", 0.3351, 0.5001, 0.5879], ["N", 0.5021, 0.8311, 0.5883], ["N", 0.5014, 0.3316, 0.5867], ["N", 0.6689, 0.6663, 0.5875], ["N", 0.8347, 0.9993, 0.5873], ["N", 0.6691, 0.163, 0.5869], ["N", 0.8384, 0.5005, 0.588], ["N", 0.0045, 0.8315, 0.5879], ["N", 0.0026, 0.3333, 0.5868], ["Ga", 0.1673, 0.6664, 0.5463], ["Ga", 0.3337, 0.9991, 0.5459], ["Ga", 0.1674, 0.1671, 0.5453], ["Ga", 0.3332, 0.5006, 0.5458], ["Ga", 0.4998, 0.8328, 0.5462], ["Ga", 0.4995, 0.3328, 0.5452], ["Ga", 0.6669, 0.667, 0.5455], ["Ga", 0.8331, 0.0002, 0.5455], ["Ga", 0.6667, 0.1652, 0.5453], ["Ga", 0.8351, 0.5006, 0.5457], ["Ga", 0.0014, 0.8329, 0.5457], ["Ga", 0.0003, 0.3337, 0.5455], ["N", 0.0, 0.5, 0.5318], ["N", 0.1667, 0.8333, 0.5318], ["N", 0.0, 0.0, 0.5318], ["N", 0.1667, 0.3333, 0.5318], ["N", 0.3333, 0.6667, 0.5318], ["N", 0.3333, 0.1667, 0.5318], ["N", 0.5, 0.5, 0.5318], ["N", 0.6667, 0.8333, 0.5318], ["N", 0.5, 0.0, 0.5318], ["N", 0.6667, 0.3333, 0.5318], ["N", 0.8333, 0.6667, 0.5318], ["N", 0.8333, 0.1667, 0.5318], ["Ga", 0.0, 0.5, 0.4899], ["Ga", 0.1667, 0.8333, 0.4899], ["Ga", 0.0, 0.0, 0.4899], ["Ga", 0.1667, 0.3333, 0.4899], ["Ga", 0.3333, 0.6667, 0.4899], ["Ga", 0.3333, 0.1667, 0.4899], ["Ga", 0.5, 0.5, 0.4899], ["Ga", 0.6667, 0.8333, 0.4899], ["Ga", 0.5, 0.0, 0.4899], ["Ga", 0.6667, 0.3333, 0.4899], ["Ga", 0.8333, 0.6667, 0.4899], ["Ga", 0.8333, 0.1667, 0.4899], ["N", 0.1667, 0.6667, 0.4762], ["N", 0.3333, 1.0, 0.4762], ["N", 0.1667, 0.1667, 0.4762], ["N", 0.3333, 0.5, 0.4762], ["N", 0.5, 0.8333, 0.4762], ["N", 0.5, 0.3333, 0.4762], ["N", 0.6667, 0.6667, 0.4762], ["N", 0.8333, 1.0, 0.4762], ["N", 0.6667, 0.1667, 0.4762], ["N", 0.8333, 0.5, 0.4762], ["N", 0.0, 0.8333, 0.4762], ["N", 1.0, 0.3333, 0.4762], ["Ga", 0.1667, 0.6667, 0.4342], ["Ga", 0.3333, 1.0, 0.4342], ["Ga", 0.1667, 0.1667, 0.4342], ["Ga", 0.3333, 0.5, 0.4342], ["Ga", 0.5, 0.8333, 0.4342], ["Ga", 0.5, 0.3333, 0.4342], ["Ga", 0.6667, 0.6667, 0.4342], ["Ga", 0.8333, 1.0, 0.4342], ["Ga", 0.6667, 0.1667, 0.4342], ["Ga", 0.8333, 0.5, 0.4342], ["Ga", 0.0, 0.8333, 0.4342], ["Ga", 1.0, 0.3333, 0.4342], ["N", 0.0, 0.5, 0.4205], ["N", 0.1667, 0.8333, 0.4205], ["N", 0.0, 0.0, 0.4205], ["N", 0.1667, 0.3333, 0.4205], ["N", 0.3333, 0.6667, 0.4205], ["N", 0.3333, 0.1667, 0.4205], ["N", 0.5, 0.5, 0.4205], ["N", 0.6667, 0.8333, 0.4205], ["N", 0.5, 0.0, 0.4205], ["N", 0.6667, 0.3333, 0.4205], ["N", 0.8333, 0.6667, 0.4205], ["N", 0.8333, 0.1667, 0.4205], ["Ga", 0.0, 0.5, 0.3786], ["Ga", 0.1667, 0.8333, 0.3786], ["Ga", 0.0, 0.0, 0.3786], ["Ga", 0.1667, 0.3333, 0.3786], ["Ga", 0.3333, 0.6667, 0.3786], ["Ga", 0.3333, 0.1667, 0.3786], ["Ga", 0.5, 0.5, 0.3786], ["Ga", 0.6667, 0.8333, 0.3786], ["Ga", 0.5, 0.0, 0.3786], ["Ga", 0.6667, 0.3333, 0.3786], ["Ga", 0.8333, 0.6667, 0.3786], ["Ga", 0.8333, 0.1667, 0.3786], ["N", 0.1667, 0.6667, 0.3649], ["N", 0.3333, 1.0, 0.3649], ["N", 0.1667, 0.1667, 0.3649], ["N", 0.3333, 0.5, 0.3649], ["N", 0.5, 0.8333, 0.3649], ["N", 0.5, 0.3333, 0.3649], ["N", 0.6667, 0.6667, 0.3649], ["N", 0.8333, 1.0, 0.3649], ["N", 0.6667, 0.1667, 0.3649], ["N", 0.8333, 0.5, 0.3649], ["N", 0.0, 0.8333, 0.3649], ["N", 1.0, 0.3333, 0.3649], ["H", 0.3333, 1.0, 0.343], ["H", 0.1667, 0.1667, 0.343], ["H", 0.3333, 0.5, 0.343], ["H", 0.5, 0.8333, 0.343], ["H", 0.6667, 0.6667, 0.343], ["H", 0.6667, 0.1667, 0.343], ["H", 0.8333, 0.5, 0.343], ["H", 0.0, 0.8333, 0.343], ["H", 1.0, 0.3333, 0.343], ["Ga", 0.9985, 0.5026, 0.9999], ["Ga", 0.1644, 0.8355, 0.0002], ["Ga", 0.996, 0.0016, 0.9994], ["Ga", 0.1626, 0.3343, 0.9982], ["Ga", 0.3308, 0.6686, 0.9999], ["Ga", 0.3296, 0.168, 0.9987], ["Ga", 0.497, 0.5011, 1.0], ["Ga", 0.6645, 0.8327, 0.0004], ["Ga", 0.4962, 0.0006, 0.0015], ["Ga", 0.6653, 0.3349, 0.002], ["Ga", 0.8315, 0.6684, 0.0], ["Ga", 0.8318, 0.1697, 0.0007], ["N", 0.165, 0.6689, 0.0137], ["N", 0.3295, 0.0027, 0.0141], ["N", 0.1624, 0.1684, 0.0131], ["N", 0.3297, 0.5006, 0.013], ["N", 0.4985, 0.8332, 0.0139], ["N", 0.4967, 0.3336, 0.0135], ["N", 0.6646, 0.6661, 0.0141], ["N", 0.83, 0.0015, 0.0135], ["N", 0.6641, 0.1669, 0.0141], ["N", 0.8335, 0.5034, 0.0143], ["N", 0.9977, 0.836, 0.0134], ["N", 0.9993, 0.3367, 0.0138], ["Ga", 0.1665, 0.6669, 0.0555], ["Ga", 0.3324, 0.0007, 0.0556], ["Ga", 0.1661, 0.1672, 0.0549], ["Ga", 0.3324, 0.4997, 0.0551], ["Ga", 0.4998, 0.8329, 0.0556], ["Ga", 0.4989, 0.3331, 0.0554], ["Ga", 0.6665, 0.6663, 0.0556], ["Ga", 0.8332, 0.0002, 0.0554], ["Ga", 0.6665, 0.1665, 0.0559], ["Ga", 0.8341, 0.5011, 0.0558], ["Ga", 0.9997, 0.8338, 0.0553], ["Ga", 0.0008, 0.3342, 0.0554], ["N", 0.0, 0.5, 0.0694], ["N", 0.1667, 0.8333, 0.0694], ["N", 0.0, 0.0, 0.0694], ["N", 0.1667, 0.3333, 0.0694], ["N", 0.3333, 0.6667, 0.0694], ["N", 0.3333, 0.1667, 0.0694], ["N", 0.5, 0.5, 0.0694], ["N", 0.6667, 0.8333, 0.0694], ["N", 0.5, 0.0, 0.0694], ["N", 0.6667, 0.3333, 0.0694], ["N", 0.8333, 0.6667, 0.0694], ["N", 0.8333, 0.1667, 0.0694], ["Ga", 0.0, 0.5, 0.1113], ["Ga", 0.1667, 0.8333, 0.1113], ["Ga", 0.0, 0.0, 0.1113], ["Ga", 0.1667, 0.3333, 0.1113], ["Ga", 0.3333, 0.6667, 0.1113], ["Ga", 0.3333, 0.1667, 0.1113], ["Ga", 0.5, 0.5, 0.1113], ["Ga", 0.6667, 0.8333, 0.1113], ["Ga", 0.5, 0.0, 0.1113], ["Ga", 0.6667, 0.3333, 0.1113], ["Ga", 0.8333, 0.6667, 0.1113], ["Ga", 0.8333, 0.1667, 0.1113], ["N", 0.1667, 0.6667, 0.125], ["N", 0.3333, 1.0, 0.125], ["N", 0.1667, 0.1667, 0.125], ["N", 0.3333, 0.5, 0.125], ["N", 0.5, 0.8333, 0.125], ["N", 0.5, 0.3333, 0.125], ["N", 0.6667, 0.6667, 0.125], ["N", 0.8333, 1.0, 0.125], ["N", 0.6667, 0.1667, 0.125], ["N", 0.8333, 0.5, 0.125], ["N", 0.0, 0.8333, 0.125], ["N", 1.0, 0.3333, 0.125], ["Ga", 0.1667, 0.6667, 0.1669], ["Ga", 0.3333, 1.0, 0.1669], ["Ga", 0.1667, 0.1667, 0.1669], ["Ga", 0.3333, 0.5, 0.1669], ["Ga", 0.5, 0.8333, 0.1669], ["Ga", 0.5, 0.3333, 0.1669], ["Ga", 0.6667, 0.6667, 0.1669], ["Ga", 0.8333, 1.0, 0.1669], ["Ga", 0.6667, 0.1667, 0.1669], ["Ga", 0.8333, 0.5, 0.1669], ["Ga", 0.0, 0.8333, 0.1669], ["Ga", 1.0, 0.3333, 0.1669], ["N", 0.0, 0.5, 0.1807], ["N", 0.1667, 0.8333, 0.1807], ["N", 0.0, 0.0, 0.1807], ["N", 0.1667, 0.3333, 0.1807], ["N", 0.3333, 0.6667, 0.1807], ["N", 0.3333, 0.1667, 0.1807], ["N", 0.5, 0.5, 0.1807], ["N", 0.6667, 0.8333, 0.1807], ["N", 0.5, 0.0, 0.1807], ["N", 0.6667, 0.3333, 0.1807], ["N", 0.8333, 0.6667, 0.1807], ["N", 0.8333, 0.1667, 0.1807], ["Ga", 0.0, 0.5, 0.2226], ["Ga", 0.1667, 0.8333, 0.2226], ["Ga", 0.0, 0.0, 0.2226], ["Ga", 0.1667, 0.3333, 0.2226], ["Ga", 0.3333, 0.6667, 0.2226], ["Ga", 0.3333, 0.1667, 0.2226], ["Ga", 0.5, 0.5, 0.2226], ["Ga", 0.6667, 0.8333, 0.2226], ["Ga", 0.5, 0.0, 0.2226], ["Ga", 0.6667, 0.3333, 0.2226], ["Ga", 0.8333, 0.6667, 0.2226], ["Ga", 0.8333, 0.1667, 0.2226], ["N", 0.1667, 0.6667, 0.2363], ["N", 0.3333, 1.0, 0.2363], ["N", 0.1667, 0.1667, 0.2363], ["N", 0.3333, 0.5, 0.2363], ["N", 0.5, 0.8333, 0.2363], ["N", 0.5, 0.3333, 0.2363], ["N", 0.6667, 0.6667, 0.2363], ["N", 0.8333, 1.0, 0.2363], ["N", 0.6667, 0.1667, 0.2363], ["N", 0.8333, 0.5, 0.2363], ["N", 0.0, 0.8333, 0.2363], ["N", 1.0, 0.3333, 0.2363], ["H", 0.3333, 1.0, 0.2582], ["H", 0.1667, 0.1667, 0.2582], ["H", 0.3333, 0.5, 0.2582], ["H", 0.5, 0.8333, 0.2582], ["H", 0.6667, 0.6667, 0.2582], ["H", 0.6667, 0.1667, 0.2582], ["H", 0.8333, 0.5, 0.2582], ["H", 0.0, 0.8333, 0.2582], ["H", 1.0, 0.3333, 0.2582], ["Sc", 0.9464, 0.4559, 0.7207], ["O", 0.5057, 0.1442, 0.6901], ["Sc", 0.9384, 0.8478, 0.8718], ["O", 0.1307, 0.8853, 0.8609], ["O", 0.2289, 0.924, 0.7466], ["O", 0.5157, 0.0016, 0.6418], ["Sc", 0.8454, 0.542, 0.832], ["Sc", 0.6496, 0.9364, 0.7732], ["O", 0.0294, 0.4957, 0.6417], ["O", 0.5109, 0.3898, 0.9094], ["O", 0.9758, 0.3412, 0.9142], ["O", 0.799, 0.4094, 0.7487], ["O", 0.0069, 0.4024, 0.7961], ["O", 0.1518, 0.1652, 0.915], ["O", 0.9081, 0.9646, 0.8463], ["Sc", 0.8368, 0.3386, 0.8793], ["O", 0.6511, 0.1314, 0.8071], ["O", 0.262, 0.1755, 0.7348], ["Sc", 0.6815, 0.1768, 0.665], ["O", 0.3699, 0.0343, 0.8097], ["O", 0.1666, 0.6827, 0.9123], ["Sc", 0.5141, 0.8291, 0.6705], ["O", 0.5437, 0.4619, 0.7318], ["O", 0.9958, 0.5067, 0.9597], ["O", 0.3277, 0.5093, 0.9158], ["O", 0.4943, 0.5003, 0.9602], ["O", 0.0308, 0.358, 0.7414], ["Sc", 0.3359, 0.9932, 0.6646], ["Ti", 0.0347, 0.1071, 0.7795], ["Sc", 0.6127, 0.4987, 0.8742], ["O", 0.3084, 0.5031, 0.7413], ["Sc", 0.6255, 0.415, 0.765], ["O", 0.1895, 0.6404, 0.7702], ["O", 0.6697, 0.3305, 0.638], ["Ti", 0.8169, 0.3269, 0.9406], ["Sc", 0.4536, 0.2822, 0.7103], ["O", 0.3513, 0.6666, 0.6432], ["O", 0.0234, 0.189, 0.6885], ["Sc", 0.16, 0.5068, 0.9322], ["O", 0.3248, 0.6746, 0.9597], ["O", 0.2864, 0.5146, 0.806], ["O", 0.5052, 0.4886, 0.6402], ["Sc", 0.1238, 0.5778, 0.8206], ["Ti", 0.1721, 0.4674, 0.771], ["O", 0.1858, 0.0116, 0.6861], ["O", 0.8488, 0.1925, 0.6401], ["O", 0.8017, 0.6535, 0.8596], ["O", 0.6109, 0.8764, 0.8151], ["O", 0.6731, 0.6788, 0.9147], ["O", 0.8607, 0.321, 0.6872], ["O", 0.9745, 0.8357, 0.9157], ["Sc", 0.2723, 0.8393, 0.8791], ["O", 0.1898, 0.8184, 0.6417], ["O", 0.8181, 0.6673, 0.6418], ["O", 0.6876, 0.3525, 0.9627], ["O", 0.6849, 0.8391, 0.642], ["Sc", 0.3305, 0.1149, 0.772], ["O", 0.6967, 0.207, 0.9137], ["Sc", 0.1588, 0.8808, 0.819], ["O", 0.8137, 0.9806, 0.9142], ["Sc", 0.5671, 0.2432, 0.8225], ["Sc", 0.1704, 0.6596, 0.6689], ["O", 0.0172, 0.6824, 0.8114], ["O", 0.4469, 0.3038, 0.7948], ["Ti", 0.6628, 0.4816, 0.6533], ["O", 0.4898, 0.6602, 0.6924], ["O", 0.4939, 0.4794, 0.8412], ["Sc", 0.1114, 0.9767, 0.7242], ["O", 0.1213, 0.0117, 0.7915], ["Ti", 0.0054, 0.3254, 0.6652], ["O", 0.7267, 0.3987, 0.8012], ["O", 0.5142, 0.2047, 0.7476], ["O", 0.1659, 0.3236, 0.64], ["O", 0.7357, 0.1094, 0.7463], ["O", 0.3032, 0.9615, 0.9143], ["O", 0.9916, 0.0588, 0.7412], ["O", 0.8278, 0.4879, 0.9156], ["O", 0.3179, 0.1413, 0.6394], ["O", 0.3083, 0.1709, 0.9598], ["O", 0.9792, 0.996, 0.9592], ["Sc", 0.8113, 0.0043, 0.7175], ["O", 0.6664, 0.8135, 0.9611], ["Sc", 0.7921, 0.0339, 0.8326], ["Ti", 0.3424, 0.8539, 0.9398], ["O", 0.4667, 0.8911, 0.7519], ["Sc", 0.554, 0.061, 0.7266], ["Sc", 0.5201, 0.6241, 0.7359], ["O", 0.1544, 0.3375, 0.9582], ["Sc", 0.3511, 0.5001, 0.6675], ["O", 0.4821, 0.9749, 0.8662], ["Sc", 0.8191, 0.2795, 0.7789], ["Sc", 0.1661, 0.0104, 0.9349], ["Sc", 0.4673, 0.9285, 0.8252], ["Sc", 0.1678, 0.157, 0.6625], ["O", 0.3494, 0.8353, 0.6906], ["O", 0.8666, 0.8762, 0.6932], ["O", 0.4706, 0.8341, 0.9149], ["O", 0.6594, 0.0097, 0.692], ["Sc", 0.6601, 0.4958, 0.9384], ["O", 0.1602, 0.8318, 0.9602], ["O", 0.1626, 0.4715, 0.6852], ["Ti", 0.4277, 0.4661, 0.8058], ["O", 0.2706, 0.7732, 0.8357], ["O", 0.3123, 0.3234, 0.6887], ["O", 0.6471, 0.438, 0.6877], ["Ti", 0.8429, 0.8426, 0.6567], ["Sc", 0.4916, 0.6731, 0.9338], ["Sc", 0.6367, 0.0222, 0.8966], ["O", 0.6864, 0.835, 0.7422], ["O", 0.7788, 0.1427, 0.866], ["Sc", 0.3292, 0.3347, 0.932], ["O", 0.9727, 0.4854, 0.8516], ["O", 0.9928, 0.9887, 0.6391], ["Sc", 0.9926, 0.6688, 0.9338], ["O", 0.8446, 0.1963, 0.9614], ["O", 0.4667, 0.9793, 0.963], ["O", 0.5624, 0.5738, 0.7811], ["O", 0.8312, 0.6721, 0.96], ["O", 0.0847, 0.6539, 0.7085], ["Sc", 0.9865, 0.1684, 0.9326], ["Ti", 0.8114, 0.8391, 0.9355], ["Sc", 0.2598, 0.7692, 0.7361], ["O", 0.6775, 0.3643, 0.8576], ["O", 0.8692, 0.0911, 0.7922], ["O", 0.1722, 0.2804, 0.7759], ["Sc", 0.17, 0.3007, 0.7234]]}, "definitions": "The barrier for holes is the channel's valence edge less the insulator's, and that for electrons is the insulator's conduction edge less the channel's. By our own rule, the glass's valence edge passes over one filled level for every 20 anions, which in oxides usually puts it 0.2 to 0.7 eV under the highest, and with nitrogen can put it further. Its conduction edge passes over up to as many empty levels that are spread over fewer than ten atoms.", "run_times": ["r²SCAN and HSE06 on the channel's crystal (4 atoms): 11 s on 16 vCPUs (Intel Xeon).", "melt, quench and vibrations of the glass with PET-MAD, 6 runs (104 atoms): 1,713 to 5,032 s each on 4 vCPUs (AMD EPYC).", "r²SCAN relaxation of the glass in the DFT code, 6 runs (104 atoms): 136 to 363 s each on 16 vCPUs (AMD EPYC).", "levels of the glass in the DFT code, once with HSE06 and twice with dielectric-dependent PBE0, 6 runs (104 atoms): 237 to 515 s each on 16 vCPUs (AMD EPYC, Intel Xeon).", "melt and quench of the insulator on the channel with PET-MAD, 10 runs (294 atoms): 732 to 5,197 s each on 16 vCPUs (AMD EPYC, Intel Xeon).", "r²SCAN relaxation of the stack in the DFT code, 10 runs (384 atoms): 395 to 773 s each on 16 vCPUs (AMD EPYC, Intel Xeon)."]}